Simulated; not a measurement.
{"formula": "CoZn3", "space_group": "I4/mmm", "property": "magnetic ordering temperature, exchange couplings and magnons", "method": {"name": "r²SCAN linear response, with a classical Monte Carlo", "program": "The DFT code and UppASD 6.0.2"}, "notes": ["The spins are turned slightly, with all the electrons free to relax, and the energy is mapped on E = −Σ J e·e over pairs of unit vectors, so a positive J favours parallel spins.", "The Curie–Weiss temperature is much rougher than an ordering temperature, and can have the wrong sign where couplings compete.", "A coupling's neighbours are the number of such pairs that an atom of its first site has, on average.", "The remaining notes are on the crystal's structure and ground state.", "r²SCAN puts the magnetic metals Cr, Fe and Co too low in energy beside many of their compounds, so one that has been made can seem unstable, most of all where that element is among its competing phases.", "r²SCAN can give a metal moments that are too large, or that the real one lacks, and can choose the wrong order."], "caution": "Some of these results are doubtful; see the notes after them.", "values": {"neel_temperature_K": 551, "mean_field_temperature_K": 713, "curie_weiss_temperature_K": -117, "model_keeps_the_order": true, "magnon_bandwidth_meV": 419, "fastest_magnon_speed_km_per_s": 160, "mean_spins_with_what_they_induce_μB": {"Co": 1.16}, "chief_couplings": [{"pair": "Co–Co", "distance_Å": 3.43, "neighbours": 1, "spins": "opposed", "J_meV": 2.7}, {"pair": "Co–Co", "distance_Å": 3.74, "neighbours": 4, "spins": "opposed", "J_meV": -20.5}, {"pair": "Co–Co", "distance_Å": 4.62, "neighbours": 4, "spins": "half opposed", "J_meV": -9.8}, {"pair": "Co–Co", "distance_Å": 5.08, "neighbours": 4, "spins": "parallel", "J_meV": 4.9}, {"pair": "Co–Co", "distance_Å": 5.29, "neighbours": 2, "spins": "parallel", "J_meV": 17.8}, {"pair": "Co–Co", "distance_Å": 5.29, "neighbours": 2, "spins": "parallel", "J_meV": 12.3}, {"pair": "Co–Co", "distance_Å": 7.7, "neighbours": 8, "spins": "half opposed", "J_meV": 2.0}]}, "structure": {"cell": {"a": 3.742, "c": 14.452}, "sites": [["Co", "4e", 0, 0, 0.1188], ["Zn", "4c", 0, 0.5, 0], ["Zn", "4d", 0, 0.5, 0.25], ["Zn", "4e", 0, 0, 0.3721]], "relaxed_in": "r²SCAN", "starting_structure": "a calculated one from the Alexandria database"}, "ground_state": {"method": "r²SCAN", "program": "dft", "energy_above_hull_meV_per_atom": 39, "magnetic_order": "antiferromagnetic", "kind_of_order_is_decided_in_this_method": false}, "notes_on_the_results": {"notes": ["With all its spins parallel, the crystal lies 2.2 meV per spin above this order in r²SCAN, which is far less than in the model. So its spins don't follow the model, and none of these values can be relied on.", "In this calculation it is a metal.", "All of one atom's couplings add up to: Co +182 meV. In such a sum each counts as positive where it favours this order. The model fades them out between 12 and 24 Å, and each sum is of the faded ones, though the chief couplings are given whole. Pairs that the crystal's symmetry relates have different couplings in this order, which no Heisenberg model on a rigid lattice would give. The couplings are therefore averaged, and then add up to: Co +184 meV. In the model, parallel spins lie 107 meV per spin above this order, with the structure held.", "In the model this order is stable against every small turn, so no spiral, canting or other order lies lower. That is for the averaged couplings. With those that were calculated, a small turn lowers this order's energy. But the DFT code, with all the couplings that its k-mesh gives and none faded out, warned that the order is unstable. So it is doubtful that the order holds, though the model keeps it.", "Moments this small change their size as they turn, which the model leaves out, so the temperatures may be wrong by a factor of two or more.", "The magnons are from linear spin-wave theory without anisotropy. The long waves' speed in the slowest direction couldn't be settled. The higher magnons would be broadened by the electrons' spin flips. The model holds these small moments at a fixed size, so its magnons may be far off.", "The response is on a k-mesh of 600 points, with a smearing of 0.1 eV.", "A metal's distant couplings converge slowly. In our test on 142 metals of up to 16 atoms, by the force theorem, a k-mesh 1.5 times as fine, with the couplings faded out by 36 Å, changed the mean-field temperature by a median 1%. It changed those stiffnesses and magnon speeds that we would give as values by a median 3%, and one in ten by over 14%, and it reversed the order's stability against small turns in 9 of the metals.", "The remaining notes are on the crystal's structure and ground state.", "Another structure of this formula, one from the Materials Project in space group I4/mmm too but with its atoms arranged differently, lies 5 meV per atom below the crystal.", "The magnetic order is undecided, since the lowest states are too close to rank with confidence."]}, "run_times": {"this_property": ["r²SCAN single point (16 atoms, 72 k-points, spin-polarised, light settings): 17 s on 4 vCPUs (AMD EPYC).", "r²SCAN single point with exchange couplings (16 atoms, 600 k-points, spin-polarised): 4.9 min on 16 vCPUs (Intel Xeon).", "UppASD, classical Heisenberg Monte Carlo temperature scan with the model's ground state and spin waves (4 spins and 2,354 couplings per cell, supercells of some thousands of spins): 4.4 min on 4 vCPUs (AMD EPYC).", "Together these used 98 vCPU-minutes."]}}